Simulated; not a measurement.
{"formula": "SrFeSi", "space_group": "P4/nmm", "property": "a calculation that gave no result", "of": {"calculation": "the spins' linear response", "settings": {"transition": "Néel", "functional": "r2SCAN"}}, "method": {"name": "the spins' linear response, for the crystal as relaxed in r²SCAN+rVV10", "program": "dft"}, "notes": ["The remaining notes are on the crystal's structure and ground state.", "r²SCAN puts the magnetic metals Cr, Fe and Co too low in energy beside many of their compounds, so one that has been made can seem unstable, most of all where that element is among its competing phases.", "r²SCAN+rVV10 can give a metal moments that are too large, or that the real one lacks, and can choose the wrong order."], "caution": "The crystal's structure or ground state is in some doubt; see the notes after the results.", "structure": {"origin_choice": 2, "cell": {"a": 3.978, "c": 9.107}, "sites": [["Sr", "2c", 0.25, 0.25, 0.3034], ["Fe", "2a", 0.75, 0.25, 0], ["Si", "2c", 0.25, 0.25, 0.8592]], "relaxed_in": "r²SCAN+rVV10", "starting_structure": "a calculated one from the Alexandria database"}, "ground_state": {"method": "r²SCAN+rVV10", "program": "dft", "energy_above_hull_meV_per_atom": 130, "magnetic_order": "antiferromagnetic"}, "notes_on_the_results": {"notes": ["The calculation in r²SCAN gave no ordering temperature. The response couldn't be completed, as happens where a moment dies on the finer mesh or the state is unstable, so there are no values.", "The remaining notes are on the crystal's structure and ground state.", "In its magnetic order, a distortion strains the crystal by up to 1.9% and shifts atoms by up to 0.09 Å, which is averaged out in the structure that is given."]}, "run_times": {"this_calculation": ["r²SCAN single point (24 atoms, 32 k-points, spin-polarised, light settings): 10 s on 16 vCPUs (Intel Xeon).", "r²SCAN single point with exchange couplings, stopped by an error (24 atoms, 150 k-points, spin-polarised): 11 min on 16 vCPUs (Intel Xeon).", "Together these used 3.1 vCPU-hours."]}}